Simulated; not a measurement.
{"formula": "Ag6Ga2Sn", "space_group": "C2/c", "property": "Bader charges", "method": {"name": "r²SCAN, with Bader's analysis of the density", "program": "our DFT code", "known_error": "In our tests on over 100 crystals, our DFT code's and VASP's mean charges of an element differed by 0.01 e in the median, and by about 0.3 e at most, in perchlorates, where our DFT code's match a calculation with all the electrons."}, "notes": ["Sites are numbered by element in the order of the structure's list, and are given only where an element's atoms differ by 0.05 e or more.", "A Bader charge is not an oxidation state: in a salt it's usually smaller, and in an alloy it also counts how the atoms share the space.", "Our own script averages the atoms' charges, and gives any maximum of the density on a bond between two like atoms of a non-metal or metalloid to those atoms.", "Electrons between the atoms, as in an electride, count as an atom's unless the density has a maximum there.", "The values leave out spin–orbit coupling.", "The remaining notes are on the crystal's structure and ground state.", "r²SCAN puts grey tin, the reference for Sn, about 0.1 eV per atom too far below white tin, the metal (against the real difference in Mehl et al., arXiv:2010.07168). So a metal's formation energy can be about 0.1 eV too high for each Sn atom, as our fit to measured intermetallics also finds, with a wide scatter. That changes its energy above the hull only where elemental Sn is a competing phase."], "structure": {"cell": {"a": 17.387, "b": 8.771, "c": 4.45, "beta": 103.22}, "sites": [["Ag", "8f", 0.0612, 0.1064, 0.0707], ["Ag", "8f", 0.1482, 0.3922, 0.1956], ["Ag", "8f", 0.2331, 0.1127, 0.208], ["Ga", "8f", 0.1421, 0.1862, 0.6431], ["Sn", "4e", 0, 0.6103, 0.25]], "relaxed_in": "r²SCAN", "starting_structure": "a calculated one from the Alexandria database"}, "values": {"mean_charges_e": {"Ag": -0.11, "Ga": 0.26, "Sn": 0.14}, "charges_of_unlike_sites_e": {"Ag1": -0.14, "Ag2": -0.08, "Ag3": -0.11}, "mean_basin_volumes_Å3": {"Ag": 18.2, "Ga": 16.1, "Sn": 23.9}}, "ground_state": {"method": "r²SCAN", "program": "our DFT code", "energy_above_hull_meV_per_atom": 64, "magnetic_order": "none"}, "run_times": {"this_property": ["Our DFT code, r²SCAN single point with Bader charges (18 atoms, 288 k-points): 62 s on 16 vCPUs (Intel Xeon)."]}}